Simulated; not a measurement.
{"formula": "FeCrTeO6", "space_group": "P4_2nm", "property": "piezoelectric response", "method": {"name": "r²SCAN+U (U = 2.5 eV on Fe and 1 eV on Cr), from the Berry phases and stresses of strained cells, the Born charges and the vibrations at Γ, at 0 K, with those charges from Berry phases, and with the electronic permittivity in HSE06, in its magnetic order", "program": "dft", "known_error": "In our tests of r²SCAN on three crystals like wurtzite, d₃₃ was 2 to 20% from the measured one, and a soft crystal's coefficients, or those whose electrons' and atoms' parts largely cancel, can be much further off; none of those tests was on a magnet."}, "notes": ["Perturbation theory here doesn't take r²SCAN with spin, so the electronic permittivity, on which k² and g rest in part, is HSE06's. In our tests HSE06's electronic permittivity was 5% below the measured one in MnO, and 7 to 25% below PBEsol+U's in four oxides.", "The coefficients are the independent ones of one domain, in Voigt's notation, with x along a and y in the plane of a and b. e is for a held strain, and d for a free crystal. Both change sign in the inverted crystal.", "The values leave out spin–orbit coupling.", "The remaining notes are on the crystal's structure and ground state.", "In our tests on oxides, the gap in r²SCAN with a U missed measured ones by 0.5 eV on average, and was about as often too wide as too narrow.", "r²SCAN+U can choose the wrong magnetic order, or give one to a crystal that really has none."], "structure": {"cell": {"a": 4.592, "c": 9.066}, "sites": [["Fe", "2a", 0, 0, 0], ["Cr", "2a", 0, 0, 0.3295], ["Te", "2a", 0, 0, 0.6645], ["O", "4c", 0.1942, 0.1942, 0.8248], ["O", "4c", 0.202, 0.202, 0.1652], ["O", "4c", 0.1902, 0.1902, 0.5011]], "relaxed_in": "r²SCAN+U (U = 2.5 eV on Fe and 1 eV on Cr)", "starting_structure": "a calculated one from the Materials Project"}, "values": {"largest_longitudinal_e_C_per_m2": 0.27, "largest_longitudinal_d_pC_per_N": 1.2, "largest_shear_d_pC_per_N": 2.1, "size_of_hydrostatic_d_pC_per_N": 0.6, "largest_longitudinal_g_mV_m_per_N": 11.2, "largest_thickness_coupling_k2_percent": 0.1, "largest_shear_thickness_coupling_k2_percent": 0.5, "largest_clamped_film_e31f_C_per_m2": 0.34, "largest_harvesting_figure_GPa": 1.0, "e_C_per_m2": {"e15": 0.23, "e31": 0.25, "e33": -0.27}, "d_pC_per_N": {"d15": 2.0, "d31": 0.9, "d33": -1.2}, "elastic_constants_GPa": {"C11": 274, "C12": 182, "C13": 146, "C33": 436, "C44": 114, "C66": 203}}, "ground_state": {"method": "r²SCAN+U", "program": "dft", "energy_above_hull_meV_per_atom": 2, "magnetic_order": "ferrimagnetic"}, "notes_on_the_results": {"notes": ["The longitudinal e is largest in size along c, at −0.27 C/m². Of that, −0.06 comes from the electrons with the atoms held, and −0.21 from the atoms' shifts, to which the vibration at 318 cm⁻¹ (81% Fe and 10% Te, by kinetic energy) gives −0.27.", "A plate's most nearly longitudinal thickness vibration has a coupling k² of up to 0.1%, with the plate's normal along c. Along it, the static permittivity with the cell held is 12.4, and the stiffness against stretching is 436 GPa. A shear thickness vibration's k² is up to 0.5%, with the normal along (x, y, z) = (0.54, 0.00, 0.84). Its motion is along (x, y, z) = (0.90, 0.00, −0.45), with an e of 0.25 C/m² in size and a stiffness at zero field of 102 GPa. The static permittivity along that normal is 12.6.", "In a film that its substrate holds in the plane, the transverse coefficient e₃₁,f, which is the charge on its faces for a stretch in the plane, is up to 0.34 C/m² in size, with the film's normal along (x, y, z) = (0.89, 0.00, 0.45). With that normal, e₃₁,f is −0.34 C/m² for a stretch along (x, y, z) = (−0.45, 0.00, 0.89), against −0.02 for one across that. Of the −0.34, −0.04 comes from the electrons with the atoms held, and −0.30 from the atoms' shifts, to which the vibration at 527 cm⁻¹ (93% O, by kinetic energy) gives −0.21. The harvesting figure e₃₁,f²/ε is up to 1.0 GPa, with the normal along (x, y, z) = (0.13, 0.13, 0.98), where the film's relative permittivity is 12.4.", "In size, the largest longitudinal d is 1.2 pC/N, along c. The largest voltage coefficient g of a plate with electrodes on its faces, which is d over the free crystal's permittivity, both along its normal, is 11.2 mV m/N, along c. The largest shear coefficient of any cut is 2.1 pC/N in size, with the field along any direction 30° from c, and the shear in a plane that contains the field. The hydrostatic coefficient, which is the polarisation that an equal pressure on all sides gives, is 0.6 pC/N in size. For a field along the polar axis, in whichever sense gives the larger result, the least of the three principal strain coefficients is −0.9 pC/N.", "For comparison, the crystal was relaxed again and calculated wholly in PBEsol, with a U of 2.8 eV on Cr and 3.5 eV on Fe. Its volume there is 0.2% larger. Its gap on the k-mesh is then 1.16 eV. That gives a largest longitudinal e of 0.29 C/m² and d of 1.6 pC/N. That relaxation, and any run in PBEsol with phonons or Berry phases, count in this record's times, but not in its values."]}, "run_times": {"this_property": ["r²SCAN+U finite-difference Γ-point phonons with their ground state (18 atoms, 72 k-points, spin-polarised): 3.5 min on 16 vCPUs (AMD EPYC).", "r²SCAN+U single point with Berry-phase polarisation, 2 runs (18 atoms, 196 k-points, spin-polarised): 35 to 45 s each on 4 vCPUs (AMD EPYC).", "r²SCAN+U single point with Berry-phase polarisation, 25 runs (18 atoms, 196 k-points, spin-polarised): 17 to 51 s each on 16 vCPUs, summing to 12 min.", "HSE06 single point (18 atoms, 32 k-points, spin-polarised): 32 s on 16 vCPUs (AMD EPYC).", "HSE06 DFPT permittivity and Born charges with their ground state (18 atoms, 32 k-points, further k-points of its own for the field's response, spin-polarised): 4.0 min on 32 vCPUs (Intel Xeon).", "PBEsol+U single point, 2 runs (18 atoms, spin-polarised): 13 s (75 k-points) and 24 s (192 k-points) on 4 vCPUs (AMD EPYC).", "PBEsol+U relaxation (18 atoms, 75 k-points, spin-polarised, 6 steps): 23 s on 4 vCPUs (AMD EPYC).", "PBEsol+U single point with band energies (18 atoms, 192 k-points, bands at 60 k-points, spin-polarised): 22 s on 16 vCPUs (AMD EPYC).", "PBEsol+U single point with band energies (18 atoms, 192 k-points, bands at 3 k-points, spin-polarised): 22 s on 4 vCPUs (AMD EPYC).", "PBEsol+U DFPT Γ-point phonons, permittivity and Born charges with their ground state (18 atoms, 128 k-points, further k-points of its own for the field's response, spin-polarised): 1.9 min on 16 vCPUs (AMD EPYC).", "PBEsol+U single point with Berry-phase polarisation, 3 runs (18 atoms, 196 k-points, spin-polarised): 31 to 48 s each on 4 vCPUs (AMD EPYC), summing to 2.1 min.", "PBEsol+U single point with Berry-phase polarisation, 2 runs (18 atoms, 196 k-points, spin-polarised): 22 s each on 16 vCPUs.", "Together these used 7.5 vCPU-hours."]}}